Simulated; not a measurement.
{"formula": "TcCl3", "space_group": "C2/m", "property": "effective masses", "method": {"name": "r²SCAN+rVV10 without spin–orbit coupling or phonons, as the bare bands' conductivity masses, averaged over each edge's carriers at 300 K", "program": "The DFT code and BoltzTraP2 26.3.1", "known_error": "We have no test on magnets or on bands as narrow as its holes', whose masses depend strongly on the functional, and whose real carriers often hop as small polarons."}, "notes": ["The layers lie in the ab plane.", "A carrier's mass is the harmonic mean over directions.", "The distance to the next band is the least at one k-point, among the states within 0.1 eV of the edge.", "The moments are held in their order, which a real crystal may have lost at 300 K. Another order, even of nearly the same energy, can halve or double a heavy mass.", "Values are capped at 50 mₑ. A heavier mass is only rough, and the interpolation's noise can make it far too light.", "The remaining notes are on the crystal's structure and ground state.", "A real form can lie above another if it is made at high pressure or temperature. DFT can also misrank two forms, as r²SCAN puts rutile above anatase, and hcp Co above bcc.", "Without a U, the gap in r²SCAN+rVV10 of a compound with moments on an open d shell can be several times too narrow.", "r²SCAN+rVV10 can choose the wrong magnetic order, or give one to a crystal that really has none."], "caution": "Some of these results are doubtful; see the notes after them.", "values": {"electron_mass_mₑ": 2.7, "electron_masses_by_direction_mₑ": {"along a": 1.1, "along b": 5.8, "normal to the ab plane": "over 50"}, "electron_mass_within_layers_mₑ": 1.8, "electron_density_of_states_mass_mₑ": 3.9, "effective_density_of_conduction_states_at_300_K_per_cm3": 1.9e+20, "distance_to_the_next_conduction_band_of_its_spin_eV": 0.3, "hole_mass_mₑ": 9.2, "hole_masses_by_direction_mₑ": {"along b": 4.6, "along a": 9.2, "normal to the ab plane": "over 50"}, "hole_mass_within_layers_mₑ": 6.2, "hole_density_of_states_mass_mₑ": 11, "effective_density_of_valence_states_at_300_K_per_cm3": 9e+20, "distance_to_the_next_valence_band_of_its_spin_eV": 0.14}, "structure": {"cell": {"a": 6.027, "b": 9.573, "c": 6.208, "beta": 107.9}, "sites": [["Tc", "4g", 0, 0.1408, 0], ["Cl", "4i", 0.249, 0, 0.2695], ["Cl", "8j", 0.2349, 0.3306, 0.2201]], "relaxed_in": "r²SCAN+rVV10", "starting_structure": "a measured one from the Crystallography Open Database"}, "ground_state": {"method": "r²SCAN+rVV10", "program": "dft", "energy_above_hull_meV_per_atom": 18, "magnetic_order": "antiferromagnetic", "kind_of_order_is_decided_in_this_method": false}, "notes_on_the_results": {"notes": ["Electrons: 1.05 mₑ along a, 5.77 along b and 940 normal to the ab plane, with a harmonic mean of 2.65. Within the layers the mass runs from 1.05 mₑ along a to 5.77 along b, with a harmonic mean of 1.77. Their density-of-states mass, with all bands and valleys, is 3.90 mₑ. At the edge's own wavevector, the next band of its spin lies 0.40 eV higher. Among the states within 0.1 eV of the edge, that vertical distance falls to about 0.30 eV.", "Holes: 4.62 mₑ along b, 9.25 along a and 1100 normal to the ab plane, with a harmonic mean of 9.22. Within the layers the mass runs from 4.62 mₑ along b to 9.25 along a, with a harmonic mean of 6.16. Their density-of-states mass, with all bands and valleys, is 10.9 mₑ. At the edge's own wavevector, the next band of its spin lies 0.47 eV lower. Among the states within 0.1 eV of the edge, that vertical distance falls to about 0.14 eV.", "The gap of these bands, 0.27 eV, is well under HSE06's, 1.76, so their edges may be other states than the real ones, or have other shapes.", "The magnetic cell is twice as large as the crystal's primitive cell. That folds the bands, so the next band can be the same one, brought from another wavevector.", "The remaining notes are on the crystal's structure and ground state.", "The crystal lies 18 meV per atom above another structure of this formula, a measured one (COD 4103494) in space group R-3m.", "The magnetic order is undecided, since the lowest states are too close to rank with confidence."]}, "run_times": {"this_property": ["r²SCAN+rVV10 single point with band energies, 6 runs (16 atoms, 147 k-points, spin-polarised): from 16 s (bands at 1 k-point) to 56 s (bands at 320 k-points) on 16 vCPUs (AMD EPYC), summing to 3.8 min.", "BoltzTraP2, band interpolation and Boltzmann transport (16 atoms, 12 bands, 579 irreducible k-points): 7 s on 4 vCPUs (AMD EPYC).", "Together these used 61 vCPU-minutes."]}}